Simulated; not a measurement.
{"formula": "YNi", "space_group": "Pnma", "property": "relaxed structure and ground state", "method": {"name": "r²SCAN+rVV10", "program": "dft", "in_general": "The crystal is relaxed with density functional theory in a plane-wave PAW code, using r²SCAN+rVV10, with spin. That is r²SCAN, a meta-GGA functional, with the nonlocal rVV10 term for dispersion forces. DFT starts from a learned potential's guess (PET-MAD or PET-OMat) where that lies near the starting structure, and from the starting structure too where the guess goes far. A few collinear magnetic orders are tried wherever a moment survives, and the relaxation keeps the starting symmetry unless such an order lowers it. All this is at 0 K, for perfectly ordered crystals, without zero-point energy, spin–orbit coupling or a Hubbard U."}, "values": {"volume_Å3_per_atom": 19.84, "density_g_per_cm3": 6.18, "formation_energy_eV_per_atom": -0.363, "cohesive_energy_eV_per_atom": 4.99, "band_gap_eV": 0.0, "magnetic_order": "none"}, "structure": {"cell": {"a": 7.15, "b": 4.063, "c": 5.463}, "sites": [["Y", "4c", 0.1799, 0.25, 0.1317], ["Ni", "4c", 0.0353, 0.25, 0.6189]], "relaxed_in": "r²SCAN+rVV10", "starting_structure": "a measured one from the Crystallography Open Database", "before_relaxation": {"space_group": "Pnma", "cell": {"a": 7.156, "b": 4.124, "c": 5.515}, "sites": [["Y", "4c", 0.1798, 0.25, 0.1325], ["Ni", "4c", 0.0357, 0.25, 0.6233]]}}, "measured": ["Measured at an unlisted temperature: a = 7.156 Å, b = 4.124 Å and c = 5.515 Å (Klepp and Parthé, Acta Crystallographica B 36, 3093, 1980; COD 2106095). The relaxed volume is 2.5% smaller. In the measured cell, the relaxed fractional coordinates put every atom within 0.03 Å of its measured place."], "notes_on_the_results": {"notes": ["Relaxed YNi: space group Pnma, 8 atoms in the primitive cell, 19.84 Å³ per atom, 6.18 g/cm³", "Neighbours: Y has 7 Ni at 2.86 to 2.99 Å and 6 Y (4 at 3.55 and 2 at 3.58 Å). Ni has 2 Ni at 2.46 Å (111° apart) and 7 Y at 2.86 to 2.99 Å.", "Formation energy: −0.363 eV per atom, from hcp Y (space group P6_3/mmc, ferromagnetic in r²SCAN+rVV10, unlike the real metal; the moments lower it by about 40 meV per atom) and ferromagnetic fcc Ni (space group Fm-3m).", "Cohesive energy: 4.99 eV per atom, from free atoms. The elements' own are Y 4.34, Ni 4.91. The calculated values leave out spin–orbit coupling, which lowers the cohesive energy of this crystal by 0.06 eV per atom, to 4.93. That estimate has only the changes in the elements' own cohesive energies.", "Magnetism: no moments. No lower state came from starting with parallel or opposed spins.", "Band gap (r²SCAN+rVV10): none, so it is a metal. The density of states at the Fermi level, averaged over about 0.1 eV, is 0.70 per eV per atom."]}, "run_times": {"this_calculation": ["r²SCAN+rVV10 single point, 9 runs (8 atoms): from 9 s (200 k-points, light settings) to 30 s (200 k-points, spin-polarised, light settings) on 4 vCPUs (Intel Xeon), summing to 2.6 min.", "r²SCAN+rVV10 single point, 3 runs (spin-polarised, light settings): from 6 s (8 atoms, 200 k-points) to 17 s (16 atoms, 5×5×5 k-mesh) on 16 vCPUs (AMD EPYC), summing to 33 s.", "r²SCAN+rVV10 relaxation (8 atoms, 240 k-points, 5 steps): 11 s on 16 vCPUs (AMD EPYC).", "r²SCAN+rVV10 single point with band energies (8 atoms, 280 k-points, bands at 250 k-points): 8 s on 16 vCPUs (AMD EPYC).", "Together these used 24 vCPU-minutes."]}}